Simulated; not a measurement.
{"formula": "C22H28Br2N4O2PtS2", "space_group": "P-1", "property": "effective masses", "method": {"name": "r²SCAN+rVV10 without spin–orbit coupling or phonons, as the bare bands' conductivity masses, averaged over each edge's carriers at 300 K", "program": "The DFT code and BoltzTraP2 26.3.1"}, "notes": ["A carrier's mass is the harmonic mean over directions.", "The distance to the next band is the least at one k-point, among the states within 0.1 eV of the edge.", "Spin–orbit coupling on its heavy atoms can change the masses markedly.", "Values are capped at 50 mₑ. A heavier mass is only rough, and the interpolation's noise can make it far too light.", "Coordinates of k are in the reciprocal axes of the conventional cell.", "The remaining notes are on the crystal's structure and ground state.", "In a crystal of molecules, the gap in r²SCAN+rVV10 was typically 35 to 45% narrower than by G₀W₀ in our tests.", "With spin–orbit coupling a gap in r²SCAN+rVV10 is usually too narrow, so it needn't be nearer the real one than the gap without."], "caution": "Some of these results are doubtful; see the notes after them.", "structure": {"cell": {"a": 8.366, "b": 8.76, "c": 9.72, "alpha": 104.89, "beta": 111.53, "gamma": 97.87}, "sites": [["N", "2i", 0.0826, 0.2737, 0.6726], ["N", "2i", 0.1281, 0.9576, 0.3746], ["H", "2i", 0.0048, 0.2597, 0.5583], ["H", "2i", 0.1545, 0.0477, 0.3316], ["H", "2i", 0.1398, 0.5693, 0.6352], ["H", "2i", 0.1588, 0.5548, 0.1439], ["H", "2i", 0.2167, 0.4825, 0.8704], ["H", "2i", 0.2629, 0.4456, 0.5668], ["H", "2i", 0.2492, 0.7575, 0.0306], ["H", "2i", 0.355, 0.3709, 0.8134], ["H", "2i", 0.3455, 0.5751, 0.415], ["H", "2i", 0.378, 0.2095, 0.4267], ["H", "2i", 0.4181, 0.7378, 0.8733], ["H", "2i", 0.4379, 0.7392, 0.6999], ["H", "2i", 0.4654, 0.0286, 0.8129], ["H", "2i", 0.4578, 0.3844, 0.1956], ["Pt", "1a", 0, 0, 0], ["C", "2i", 0.0252, 0.1622, 0.7252], ["C", "2i", 0.2354, 0.4139, 0.7684], ["C", "2i", 0.2368, 0.9699, 0.5262], ["C", "2i", 0.2567, 0.5211, 0.6728], ["C", "2i", 0.281, 0.6514, 0.2124], ["C", "2i", 0.3328, 0.7636, 0.1484], ["C", "2i", 0.3864, 0.6624, 0.3652], ["C", "2i", 0.4021, 0.1042, 0.6106], ["C", "2i", 0.4236, 0.6611, 0.7678], ["C", "2i", 0.4563, 0.2154, 0.5458], ["C", "2i", 0.491, 0.8845, 0.2358], ["O", "2i", 0.1984, 0.8736, 0.5881], ["S", "2i", 0.1426, 0.1735, 0.9141], ["Br", "2i", 0.0541, 0.247, 0.2181]], "relaxed_in": "r²SCAN+rVV10", "starting_structure": "a measured one from the Crystallography Open Database"}, "values": {"electron_mass_mₑ": 4.3, "electron_masses_by_direction_mₑ": {"at 11° from the normal to the bc plane": 2.2, "at 19° from [011]": 5.2, "at 19° from b": 20}, "electron_density_of_states_mass_mₑ": 4.9, "effective_density_of_conduction_states_at_300_K_per_cm3": 2.7e+20, "conduction_bottom_at": "zone-boundary point k = (0.5, 0.5, −0.5)", "distance_to_the_next_conduction_band_eV": 0.13, "hole_mass_mₑ": 7.7, "hole_masses_by_direction_mₑ": {"along c": 2.7, "at 24° from [111]": "over 50", "at 4° from [1−10]": "over 50"}, "hole_density_of_states_mass_mₑ": 11, "effective_density_of_valence_states_at_300_K_per_cm3": 9e+20, "valence_top_at": "zone-boundary point k = (0.5, 0, −0.5)", "distance_to_the_next_valence_band_eV": 0.04}, "ground_state": {"method": "r²SCAN+rVV10", "program": "dft", "energy_above_hull_meV_per_atom": 168, "magnetic_order": "none"}, "notes_on_the_results": {"notes": ["Holes, whose edge lies at the zone-boundary point k = (0.5, 0, −0.5): 2.66 mₑ along c, 73 at 24° from [111] and 410 at 4° from [1−10], with a harmonic mean of 7.66. Their density-of-states mass, with all bands and valleys, is 10.8 mₑ. At the edge's own wavevector, the next band lies 0.16 eV lower. Among the states within 0.1 eV of the edge, that vertical distance falls to about 0.04 eV.", "HSE06 puts the valence top at zone-boundary point k = (0, 0.5, −0.5), so the holes' masses may differ from these."], "on_the_method": {"known_error": "We have no test on crystals of molecules or on bands as narrow as its electrons' and holes', whose masses depend strongly on the functional, and whose real carriers often hop as small polarons."}}, "run_times": {"this_property": ["r²SCAN+rVV10 single point with band energies, 4 runs (61 atoms, 18 k-points): from 12 s (bands at 50 k-points) to 79 s (bands at 320 k-points) on 16 vCPUs, summing to 2.6 min.", "BoltzTraP2, band interpolation and Boltzmann transport (61 atoms, 6 bands, 314 irreducible k-points): 3 s on 4 vCPUs (Intel Xeon).", "Together these used 42 vCPU-minutes."]}}